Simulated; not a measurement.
{"formula": "CsRuSe2", "space_group": "C2/c", "property": "Mössbauer parameters", "of": {"nucleus": "99Ru"}, "method": {"name": "r²SCAN+rVV10", "program": "dft", "known_error": "In our tests its isomer shifts missed 11 measured ones by 0.06 mm/s on average, of a range of 1.9."}, "notes": ["The parameters are for atoms at rest. Velocities are for the γ ray of 89.4 keV. The coupling is eQVzz, for the excited level's tabulated quadrupole moment Q of +231 mb (Stone, IAEA, INDC(NDS)-0833, 2021).", "The hyperfine field rests on the calculated magnetic order, leaves out its orbital and dipolar parts, which can be as large, and isn't given as a value. In our tests on two oxides, with parallel spins, it was 0.9 and 2.9 times the measured one.", "The isomer shift is against Ru metal, from the density at the nucleus by a straight line that is fitted to the measured shifts of 11 sites. Four of those are complex ions, which we calculated in salts of our own choice. We haven't compared this nucleus's calculated couplings with measured ones.", "The gradients are those of the magnetic state, whose order, uneven filling of the orbitals or slight distortion can give a site a gradient or an asymmetry that the structure's symmetry forbids.", "The gradient at Ru depends on how its open d shell is filled, which spin–orbit coupling, left out here, can change. In our tests on four salts of Fe with nearly degenerate d orbitals, the splittings were mostly 1.6 to 3 times too large.", "The remaining notes are on the crystal's structure and ground state.", "r²SCAN+rVV10 can choose the wrong magnetic order, or give one to a crystal that really has none."], "caution": "The crystal's structure or ground state is in some doubt; see the notes after the results.", "structure": {"cell": {"a": 7.798, "b": 12.143, "c": 5.62, "beta": 111.24}, "sites": [["Cs", "4e", 0, 0.1383, 0.25], ["Ru", "4e", 0, 0.4996, 0.25], ["Se", "8f", 0.189, 0.3886, 0.0942]], "relaxed_in": "r²SCAN+rVV10", "starting_structure": "a calculated one, made by putting other elements into a structure from the Materials Project or the Crystallography Open Database and relaxing it with the learned potential PET-OMat"}, "values": {"sites": {"Ru": {"isomer_shift_mm_per_s": -0.4, "quadrupole_coupling_mm_per_s": -0.95, "Vzz_1e21_V_per_m2": -12.3, "asymmetry": 0.07, "Vzz_axis": "along c", "contact_hyperfine_field_T": null}}}, "ground_state": {"method": "r²SCAN+rVV10", "program": "dft", "energy_above_hull_meV_per_atom": 96, "magnetic_order": "antiferromagnetic"}, "notes_on_the_results": {"notes": ["At Ru the calculation gives a contact hyperfine field of size 23.5 T.", "By Löwdin's projections, Ru's d orbitals hold 7.17 electrons, and dxy + dx²−y² − (dxz + dyz)/2 − dz² is −0.13, with z along the axis of Vzz. These counts move charge from anions to cations, so they compare only between sites with like neighbours, and to about 0.03 electron. A positive imbalance makes Vzz more positive, but uneven p orbitals, which aren't counted, often outweigh it.", "The remaining notes are on the crystal's structure and ground state.", "Calculated moments can open a gap as narrow as this crystal's in one that is really a metal, as r²SCAN's do in TaSe₂, though a real gap may also be wider.", "The ground state leaves out spin–orbit coupling, which is strong on Ru, and can change or remove the moments, and with them the order and any gap."]}, "run_times": {"this_property": ["r²SCAN+rVV10 single point with electric field gradients (8 atoms, 175 k-points, spin-polarised): 62 s on 16 vCPUs (Intel Xeon).", "r²SCAN+rVV10 single point (8 atoms, 175 k-points, spin-polarised): 56 s on 16 vCPUs (Intel Xeon).", "Together these used 31 vCPU-minutes."]}}